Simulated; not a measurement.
{"formula": "SrSnV2O8", "space_group": "P-3m1", "property": "relaxed structure and formation energy", "method": {"name": "r²SCAN", "program": "dft", "known_error": "On oxides and halides in our tests, it missed measured formation enthalpies by 0.07 eV per atom and volumes by 1% on average. Its competing phases and elements may have used any of our builds. Put on one zero, their energies agreed within 0.13 meV per atom in nine of ten, but about one magnetic run in fifty ended in another state."}, "notes": ["A learned potential took the relaxation's first steps, and DFT finished it. No distortion of lower symmetry was looked for, except any that an order of spins or orbitals brings, so the crystal may be unstable against one.", "The values with spin–orbit coupling rest on a further run, with no atom moved. All the others leave it out.", "The hull is built from a list of measured and predicted phases of these elements, in the same method. Most of those were relaxed by a learned potential and then loosely by DFT, which in a few left the potential's cell as it was.", "In our tests the cohesive energies of 22 transition metals missed by 0.4 eV per atom on average, and a compound carries its elements' errors in proportion.", "A label such as O1 counts that element's sites, in the structure's order.", "In our tests on thirteen oxides of pentavalent V, the gap in r²SCAN was from 13% narrower than the measured one to 30% wider, and more often wider."], "values": {"formation_energy_eV_per_atom": -2.561, "energy_above_hull_meV_per_atom": 33, "cohesive_energy_eV_per_atom": 5.65, "band_gap_eV": 3.66, "gap_is_direct": false, "least_direct_gap_eV": 3.8, "density_g_per_cm3": 3.93, "volume_Å3_per_atom": 15.36, "magnetic_order": "none", "formation_energy_with_spin_orbit_eV_per_atom": -2.559, "band_gap_with_spin_orbit_eV": 3.66, "least_direct_gap_with_spin_orbit_eV": 3.8, "dimensions_of_bonding": 3, "is_polar": false, "nearest_neighbours_Å": {"V–O": 1.63, "Sn–O": 2.03, "Sr–O": 2.64}, "neighbours": {"Sr": "12 O (6 at 2.64 and 6 at 3.21 Å)", "Sn": "6 O at 2.03 Å [SnO₆ octahedron, angles 83 to 97°]", "V": "4 O (1 at 1.63 and 3 at 1.73 Å) [VO₄ tetrahedron]", "O1": "1 V at 1.63 Å and 3 Sr at 3.21 Å", "O2": "1 V at 1.73 Å, 1 Sn at 2.03 Å (V–O–Sn 157°) and 1 Sr at 2.64 Å"}, "shortest_distances_of_other_pairs_Å": {"Sr–Sn": 3.44, "Sr–V": 3.6, "Sn–V": 3.69}, "lowest_mixture_of_other_formulas": [{"formula": "SrV2O6", "space_group": "Pnma", "share_of_atoms": 0.75, "formation_energy_eV_per_atom": -2.821, "structure_is_from": "the Materials Project"}, {"formula": "SnO2", "space_group": "P4_2/mnm", "share_of_atoms": 0.25, "formation_energy_eV_per_atom": -1.869, "structure_is_from": "the Materials Project"}], "energy_above_that_mixture_meV_per_atom": 22}, "structure": {"cell": {"a": 5.564, "c": 6.874}, "sites": [["Sr", "1a", 0, 0, 0], ["Sn", "1b", 0, 0, 0.5], ["V", "2d", "1/3", "2/3", 0.2363], ["O", "2d", "1/3", "2/3", 0.999], ["O", "6i", 0.1617, 0.8383, 0.3102]], "relaxed_in": "r²SCAN", "before_relaxation": {"source": "a calculated one from the Alexandria database", "space_group": "P-3m1", "cell": {"a": 5.661, "c": 6.965}, "sites": [["Sr", "1a", 0, 0, 0], ["Sn", "1b", 0, 0, 0.5], ["V", "2d", "1/3", "2/3", 0.2375], ["O", "2d", "1/3", "2/3", 0.9989], ["O", "6i", 0.1606, 0.8394, 0.3095]]}}, "notes_on_the_results": {"notes": ["Through its 12 O, Sr shares faces with 2 Sn, and edges with 6 Sr and 6 V. Through its 6 O, Sn shares faces with 2 Sr, and corners with 6 V. Through its 4 O, V shares edges with 3 Sr, and corners with 3 Sn.", "The formation energy is relative to fcc Sr (ferromagnetic in r²SCAN, unlike the real metal; the moments lower that metal by about 8 meV per Sr atom), grey Sn, bcc V and O₂ molecules.", "The crystal lies 33 meV per atom above another structure of this formula, one built by analogy with a form of SrSnP₂O₈, in space group C2/c. That structure has a formation energy of −2.594 eV per atom and 14.8 Å³ per atom, and is listed with 24 atoms in its primitive cell. On its own mesh of k-points, that structure's gap is 3.7 eV in r²SCAN.", "No moments survive from a start with parallel spins.", "The band gap is indirect, from Γ to a point near k = (0.47, 0, 0.29). The least direct gap lies at M. Here k is in the reciprocal axes of the conventional cell."]}, "run_times": {"relaxation_and_ground_state": ["The learned potential PET-OMat, first guess at the structure, which DFT may not use (12 atoms): 11 s on 4 vCPUs (AMD EPYC).", "r²SCAN single point, 3 runs (12 atoms): from 7 s (36 k-points) to 12 s (288 k-points) on 4 vCPUs (AMD EPYC), summing to 29 s.", "r²SCAN relaxation (12 atoms, 4×4×4 k-mesh, 6 steps): 11 s on 4 vCPUs (AMD EPYC).", "r²SCAN single point with band energies, 2 runs (12 atoms, 4×4×4 k-mesh): 8 s (bands at 22 k-points) and 10 s (bands at 38 k-points) on 4 vCPUs (AMD EPYC).", "r²SCAN+SOC single point with band energies (12 atoms, 36 k-points, bands at 10 k-points): 13 s on 4 vCPUs (AMD EPYC).", "Together these used 5.5 vCPU-minutes."]}}